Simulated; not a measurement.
{"formula": "La3AsO6", "space_group": "Cmc2_1", "property": "band gap", "method": {"name": "HSE06, without phonons or spin–orbit coupling, but for the values that name the coupling", "program": "dft"}, "notes": ["HSE06's band edges were sought on its k-mesh, at points where the ground state's bands lie at or near their edges, and where its own levels pointed to a narrower gap. So a place that symmetry doesn't fix is usually taken from those bands, and is only rough.", "Coordinates of k are in the reciprocal axes of the conventional cell."], "values": {"band_gap_eV": 4.42, "gap_type": "indirect, but nearly direct", "valence_top_at": "near k = (0.06, 0.94, 0.37)", "conduction_bottom_at": "near k = (0.72, 0, 0.47)", "least_direct_gap_eV": 4.45, "least_direct_gap_at": "near k = (0.77, 0, 0.42)", "band_gap_with_spin_orbit_eV": 4.41}, "structure": {"cell": {"a": 9.345, "b": 11.714, "c": 6.206}, "sites": [["La", "4a", 0, 0.0998, 0], ["La", "8b", 0.197, 0.3913, 0.0396], ["As", "4a", 0, 0.3267, 0.5965], ["O", "4a", 0, 0.2814, 0.1247], ["O", "4a", 0, 0.4549, 0.7615], ["O", "8b", 0.1455, 0.2498, 0.7169], ["O", "8b", 0.1626, 0.0107, 0.2707]], "relaxed_in": "r²SCAN", "starting_structure": "a calculated one from the Alexandria database"}, "ground_state": {"method": "r²SCAN", "program": "dft", "energy_above_hull_meV_per_atom": 43, "band_gap_eV": 3.54, "magnetic_order": "none"}, "notes_on_the_results": {"notes": ["At their nearest, the two edges' k-points lie 0.19 Å⁻¹ apart.", "The gap with spin–orbit coupling is HSE06's, less the 0.01 eV that the coupling takes from the gap in r²SCAN on this structure."], "on_the_method": {"known_error": "In our tests on crystals other than halides to which it gave 4 to 6 eV, HSE06 missed 14 measured band gaps by 0.4 eV on average, nearly always too narrow, and 28 edges of absorption by as much, either way."}}, "run_times": {"this_property": ["HSE06 single point with band energies (20 atoms, 3×3×3 k-mesh, bands at 8 k-points): 62 s on 16 vCPUs (AMD EPYC).", "r²SCAN+SOC single point with band energies (20 atoms, 32 k-points, with a search for the band edges over many further k-points): 78 s on 16 vCPUs (AMD EPYC).", "Together these used 37 vCPU-minutes.", "Of these, the runs added for a study of the band edges with spin–orbit coupling (methods run: r²SCAN+SOC) used 21 vCPU-minutes.", "A calculation may also rest on runs that weren't added for it."]}}